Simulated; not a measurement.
{"molecule": "SiMe(NHMe)", "what": "How methyl(methylamido)silicon ionises, takes up an electron and breaks into ions, in the gas", "formula": "C2H7NSi", "ligands": {"Me": "methyl", "NHMe": "methylamido"}, "about": "Each species is calculated as one molecule in vacuum, in its lowest form found. Molecules are chosen to fill series, and some have never been made.", "series": ["The ions of MMe(NHMe), in the gas", "The ions of Si(NHMe)X, in the gas", "The ions of SiMeX, in the gas", "The ions of SiMeₙ(NHMe), in the gas", "Ions by the loss of Me from MMe(NHMe), in the gas", "Ions by the loss of X from Si(NHMe)X, in the gas", "Ions by the loss of Me from SiMeX, in the gas", "Ions by the loss of Me from SiMeₙ(NHMe), in the gas", "Ions by the loss of NHMe from MMe(NHMe), in the gas", "Ions by the loss of NHMe from Si(NHMe)X, in the gas", "Ions by the loss of X from SiMeX, in the gas", "Ions by the loss of NHMe from SiMeₙ(NHMe), in the gas"], "method": {"program": "PySCF 2.15.1, with density fitting. Our own code converges most of its orbitals, by direct minimisation, moves the atoms, and does some of its sums in a faster order.", "structures": "Relaxed in ωB97X-D3(BJ) and def2-TZVP (def2-SVP on C and H past 12 atoms), with core potentials beyond Kr, and with diffuse s and p functions for an anion. Differences of its forces gave the harmonic vibrations. Hirshfeld's charges and spins rest on spherical, spin-restricted Hartree–Fock atoms in their ground configurations, with fractional fillings.", "search": "A neutral's shapes, conformers and spins were searched with the learned potential OrbMol-v2, and then with DFT. Each ion was relaxed in its likely spins, first in def2-SVP, from the neutral's structure, from forms that the potential proposed and, with up to 8 atoms, from stretched and bent ones. It's the lowest form that any start reached, even if its bonds changed. Other isomers weren't searched for, and may lie lower.", "energies": "Differences of single points on those structures, with all electrons and scalar relativity (X2C), in x2c-TZVPPall with diffuse s, p and d functions (on H, x2c-TZVPall with a diffuse s). Each electronic state is the lowest found in ωB97X-D3(BJ), and the other methods start from it. Open shells are unrestricted, and so is a singlet where that was found to lower it. The main method is ωB97M-V, whose VV10 term is added after convergence, and B2GP-PLYP is a double hybrid. Each species has the spin that is lowest in ωB97M-V, unless all three other functionals put another lower. PBE0, and r²SCAN more so, tend to spread a hole or an extra electron too widely, which makes such ions too stable. An anion counts only if it holds its electron, in ωB97M-V and at its own structure, since the energy of one that doesn't depends on the basis.", "CCSD(T)": "On BHandHLYP's determinant of the same state, in x2c-QZVPPall with diffuse s to f functions (on H, x2c-TZVPPall with diffuse s and p). The empty orbitals are cut to the natural ones with fillings over about 10⁻⁴, and MP2 adds the rest. The valence is correlated, with the outer core of groups 1 to 12 and the filled d shell of groups 13 and 14. It isn't extrapolated to a complete basis.", "shared_terms": "Every method's value includes the same spin–orbit shift, from two-component X2C with Boettger's screening, in a split-valence basis, with 30% exact and 70% non-collinear Slater exchange, whose spin part is scaled where a transition metal's spin would otherwise change. In tests that scaling itself lowered a state by up to 0.14 eV (2% of an ionisation energy), and which states had it isn't recorded. The shift can also miss much of a degenerate level's lowering, which matters most in small radicals of heavy metals. Adiabatic values and thresholds are for 0 K, with the same unscaled zero-point energies. Vertical ones have none. An affinity is positive where the anion lies below the neutral.", "neutrals_whose_search_was_refined_in_PBE0-D3(BJ)_in_dft": ["CH3", "SiMe", "NHMe"]}, "checks_against_measurements": ["On 58 measured vertical ionisation energies of main-group molecules (all closed-shell, and mostly halides, hydrides and organics), ωB97M-V is off by a mean of 0.14 eV (1.3%), which passes the limit of 3% that was set beforehand, as do its trends. It had no case like this one, so this counts as unchecked.", "On 34 measured adiabatic ionisation energies of main-group molecules (mostly small hydrides, halides and alkyls, and none of Ga, In, Sn or Zn), ωB97M-V is off by a mean of 0.16 eV (1.6%), which passes the limit of 3% that was set beforehand, as do its trends. It had no case like this one, so this counts as unchecked.", "On 16 measured thresholds of dissociative ionisation (of halomethanes, three hydrides and three carbonyls), ωB97M-V is off by a mean of 0.25 eV (2.1%), which passes the limit of 3% that was set beforehand, as do its trends. It had no case like this one, so this counts as unchecked.", "Vertical affinities and the other thresholds have no check of their own."], "check_of_the_search": "120 of these molecules, of up to 25 atoms, were drawn at random and calculated again from other starts, with twice the search. Of 63 main-group ones, 59 kept their ionisation energies and adiabatic affinity within 0.05 eV (about 0.5% of an ionisation energy), and in 1 a value changed by over 0.2 eV or only one search found the ion. Of 57 with a transition metal, 54 kept their ionisation energies and adiabatic affinity within 0.05 eV (about 0.5% of an ionisation energy), and in none a value changed by over 0.2 eV or only one search found the ion.", "check_in_a_second_code": "Psi4 1.11 repeated ωB97M-V's single points for 56 small molecules drawn at random, from its own first guess and with no search for the electronic state. Of 99 adiabatic ionisation energies and affinities, 88 agree within 0.02 eV (about 0.2% of an ionisation energy, or 1% of an affinity), and 9 differ by over 0.1 eV. In 8 of those Psi4's total energies are the higher, as they would be if it stopped in a higher state. The median difference is 0.3 meV. ", "doubts": ["Some of these results are doubtful; see the notes after them."], "ionisation": {"vertical_ionisation_energy": {"eV": {"ωB97M-V": 8.22, "PBE0-D3(BJ)": 8.05, "r²SCAN-D4": 7.95, "B2GP-PLYP-D3(BJ)": 8.11, "CCSD(T)": 8.25}, "agreement": "They agree on its sign, and span 0.30 eV (4% of ωB97M-V's).", "of_which_eV": {"spin–orbit": 0.0}}, "adiabatic_ionisation_energy": {"eV": {"ωB97M-V": 7.78, "PBE0-D3(BJ)": 7.59, "r²SCAN-D4": 7.49, "B2GP-PLYP-D3(BJ)": 7.64, "CCSD(T)": 7.8}, "agreement": "They agree on its sign, and span 0.31 eV (4% of ωB97M-V's).", "of_which_eV": {"zero-point": 0.02, "spin–orbit": 0.0}}, "the_ion's_relaxation_from_the_neutral's_structure_in_ωB97M-V_eV": -0.46, "the_orbital_that_is_emptied_in_ωB97M-V": {"percent_on": {"Si 3p": 46, "Si 3s": 28, "C 2p": 12, "H 1s": 6}, "rms_radius_Å": 1.7, "without_that_electron_it_is_a": "doublet"}}, "attachment": {"notes": ["At the neutral's structure, SiMe(NHMe)⁻ isn't bound in these calculations, so no vertical affinity is given.", "The lowest form found of SiMe(NHMe)⁻ doesn't hold its electron in ωB97M-V."]}, "breaking": {"a_threshold_is": "The least energy that an electron has to bring, for two parts at rest in their lowest forms. An ion can appear later than that, since no barrier or rate of breaking is calculated, and attachment happens only at the molecule's resonances, which aren't calculated either. A negative threshold means that the step gives out energy. To break a bond into neutrals or an ion pair, an electron usually has to excite the molecule first, which can take several eV more than the energy given. Only the breaks that are listed were calculated, and another, such as one within a ligand or the loss of H2 or HX, may need less.", "breaks": [{"parts": [{"species": "Si(NHMe)", "name": "(methylamido)silicon", "spins": {"Si(NHMe)": "doublet", "Si(NHMe)⁺": "singlet", "Si(NHMe)⁻": "triplet"}, "in_ωB97M-V_eV": {"adiabatic ionisation energy": 6.44, "adiabatic electron affinity": -0.04}}, {"species": "CH3", "name": "methyl radical", "spins": {"CH3": "doublet", "CH3⁺": "singlet", "CH3⁻": "singlet"}, "in_ωB97M-V_eV": {"adiabatic ionisation energy": 9.74, "adiabatic electron affinity": 0.05}}], "thresholds": [{"bond dissociation energy at 0 K": "SiMe(NHMe) → Si(NHMe) + CH3", "eV": {"ωB97M-V": 3.19, "PBE0-D3(BJ)": 3.02, "r²SCAN-D4": 2.86, "B2GP-PLYP-D3(BJ)": 3.03, "CCSD(T)": 3.1}, "agreement": "They agree on its sign, and span 0.33 eV (10% of ωB97M-V's).", "of_which_eV": {"zero-point": -0.19, "spin–orbit": 0.0}}, {"dissociative ionisation": "e⁻ + SiMe(NHMe) → Si(NHMe)⁺ + CH3 + 2 e⁻", "eV": {"ωB97M-V": 9.63, "PBE0-D3(BJ)": 9.78, "r²SCAN-D4": 9.68, "B2GP-PLYP-D3(BJ)": 9.61, "CCSD(T)": 9.72}, "agreement": "They agree on its sign, and span 0.17 eV (2% of ωB97M-V's).", "of_which_eV": {"zero-point": -0.19, "spin–orbit": 0.0}, "dissociation_energy_of_SiMe(NHMe)⁺_into_these_in_ωB97M-V_eV": 1.85}, {"dissociative ionisation": "e⁻ + SiMe(NHMe) → Si(NHMe) + CH3⁺ + 2 e⁻", "eV": {"ωB97M-V": 12.92, "PBE0-D3(BJ)": 13.01, "r²SCAN-D4": 13.01, "B2GP-PLYP-D3(BJ)": 12.8, "CCSD(T)": 12.9}, "agreement": "They agree on its sign, and span 0.21 eV (2% of ωB97M-V's).", "of_which_eV": {"zero-point": -0.15, "spin–orbit": 0.0}, "dissociation_energy_of_SiMe(NHMe)⁺_into_these_in_ωB97M-V_eV": 5.14}, {"dissociative attachment": "e⁻ + SiMe(NHMe) → Si(NHMe)⁻ + CH3", "eV": {"ωB97M-V": 3.23, "PBE0-D3(BJ)": 2.88, "r²SCAN-D4": 2.66, "B2GP-PLYP-D3(BJ)": 3.05, "CCSD(T)": 3.04}, "agreement": "They agree on its sign, and span 0.57 eV (18% of ωB97M-V's).", "of_which_eV": {"zero-point": -0.24, "spin–orbit": 0.0}}, {"dissociative attachment": "e⁻ + SiMe(NHMe) → Si(NHMe) + CH3⁻", "eV": {"ωB97M-V": 3.13, "PBE0-D3(BJ)": 3.09, "r²SCAN-D4": 2.99, "B2GP-PLYP-D3(BJ)": 3.08, "CCSD(T)": 3.04}, "agreement": "They agree on its sign, and span 0.14 eV (4% of ωB97M-V's).", "of_which_eV": {"zero-point": -0.22, "spin–orbit": 0.0}}, {"ion pair": "e⁻ + SiMe(NHMe) → Si(NHMe)⁺ + CH3⁻ + e⁻", "eV": {"ωB97M-V": 9.58, "PBE0-D3(BJ)": 9.85, "r²SCAN-D4": 9.81, "B2GP-PLYP-D3(BJ)": 9.66, "CCSD(T)": 9.67}, "agreement": "They agree on its sign, and span 0.27 eV (3% of ωB97M-V's).", "of_which_eV": {"zero-point": -0.22, "spin–orbit": 0.0}}]}, {"parts": [{"species": "SiMe", "name": "methylsilicon", "spins": {"SiMe": "doublet", "SiMe⁺": "singlet", "SiMe⁻": "triplet"}, "in_ωB97M-V_eV": {"adiabatic ionisation energy": 6.79, "adiabatic electron affinity": 0.7}}, {"species": "NHMe", "name": "methylaminyl radical", "spins": {"NHMe": "doublet", "NHMe⁺": "singlet", "NHMe⁻": "singlet"}, "in_ωB97M-V_eV": {"adiabatic ionisation energy, to NHMe⁺ (rearranged)": 5.94, "adiabatic electron affinity": 0.39}, "notes": ["NHMe⁺ has 1 stretched or broken C–H bond (2.00 Å) and 1 new N–H contact at a bonding distance (1.02 Å).", "In the search's def2-SVP, the lowest form with the neutral's bonds is a triplet 3.9 eV higher, which may not be a minimum."]}], "thresholds": [{"bond dissociation energy at 0 K": "SiMe(NHMe) → SiMe + NHMe", "eV": {"ωB97M-V": 4.35, "PBE0-D3(BJ)": 4.16, "r²SCAN-D4": 4.08, "B2GP-PLYP-D3(BJ)": 4.28, "CCSD(T)": 4.32}, "agreement": "They agree on its sign, and span 0.27 eV (6% of ωB97M-V's).", "of_which_eV": {"zero-point": -0.21, "spin–orbit": 0.0}}, {"dissociative ionisation": "e⁻ + SiMe(NHMe) → SiMe⁺ + NHMe + 2 e⁻", "eV": {"ωB97M-V": 11.13, "PBE0-D3(BJ)": 11.25, "r²SCAN-D4": 11.25, "B2GP-PLYP-D3(BJ)": 11.23, "CCSD(T)": 11.33}, "agreement": "They agree on its sign, and span 0.20 eV (2% of ωB97M-V's).", "of_which_eV": {"zero-point": -0.23, "spin–orbit": 0.0}, "dissociation_energy_of_SiMe(NHMe)⁺_into_these_in_ωB97M-V_eV": 3.36}, {"dissociative ionisation": "e⁻ + SiMe(NHMe) → SiMe + NHMe⁺ (rearranged) + 2 e⁻", "eV": {"ωB97M-V": 10.29, "PBE0-D3(BJ)": 10.25, "r²SCAN-D4": 10.27, "B2GP-PLYP-D3(BJ)": 10.24, "CCSD(T)": 10.28}, "agreement": "They agree on its sign, and span 0.05 eV (0% of ωB97M-V's).", "of_which_eV": {"zero-point": -0.07, "spin–orbit": 0.0}, "dissociation_energy_of_SiMe(NHMe)⁺_into_these_in_ωB97M-V_eV": 2.51}, {"dissociative attachment": "e⁻ + SiMe(NHMe) → SiMe⁻ + NHMe", "eV": {"ωB97M-V": 3.64, "PBE0-D3(BJ)": 3.25, "r²SCAN-D4": 3.08, "B2GP-PLYP-D3(BJ)": 3.53, "CCSD(T)": 3.48}, "agreement": "They agree on its sign, and span 0.56 eV (15% of ωB97M-V's).", "of_which_eV": {"zero-point": -0.21, "spin–orbit": 0.0}}, {"dissociative attachment": "e⁻ + SiMe(NHMe) → SiMe + NHMe⁻", "eV": {"ωB97M-V": 3.96, "PBE0-D3(BJ)": 3.89, "r²SCAN-D4": 3.83, "B2GP-PLYP-D3(BJ)": 3.92, "CCSD(T)": 3.88}, "agreement": "They agree on its sign, and span 0.13 eV (3% of ωB97M-V's).", "of_which_eV": {"zero-point": -0.27, "spin–orbit": 0.0}}, {"ion pair": "e⁻ + SiMe(NHMe) → SiMe⁻ + NHMe⁺ (rearranged) + e⁻", "eV": {"ωB97M-V": 9.59, "PBE0-D3(BJ)": 9.35, "r²SCAN-D4": 9.27, "B2GP-PLYP-D3(BJ)": 9.49, "CCSD(T)": 9.44}, "agreement": "They agree on its sign, and span 0.32 eV (3% of ωB97M-V's).", "of_which_eV": {"zero-point": -0.06, "spin–orbit": 0.0}}]}], "notes": ["In ωB97M-V the lowest dissociative ionisation here is e⁻ + SiMe(NHMe) → Si(NHMe)⁺ + CH3 + 2 e⁻, at 9.63 eV. It's the lowest in the other methods too.", "In ωB97M-V the lowest dissociative attachment here is e⁻ + SiMe(NHMe) → Si(NHMe) + CH3⁻, at 3.13 eV. Another is lower in PBE0-D3(BJ), r²SCAN-D4 and B2GP-PLYP-D3(BJ)."]}, "structures": [{"species": "SiMe(NHMe)", "spin": "singlet", "spins_relaxed": ["singlet", "triplet"], "starts_relaxed": {"by the learned potential": 30, "by DFT": 3}, "in_ωB97X-D3(BJ)": {"parts": [{"part": "Si", "count": 1, "Hirshfeld_charge_e": 0.18}, {"part": "Me", "count": 1, "distances_Å": {"Si–C": 1.907}, "Hirshfeld_charge_e": -0.13}, {"part": "NHMe", "count": 1, "distances_Å": {"Si–N": 1.707}, "Hirshfeld_charge_e": -0.06}], "angles_degrees": {"C–Si–N": [99]}, "zero_point_energy_eV": 2.491, "atoms_Å": "Si 0.000 0.000 0.000; C -1.256 0.036 1.434; H -1.874 0.937 1.373; H -0.821 -0.021 2.437; H -1.941 -0.812 1.311; C 2.671 -0.825 0.266; N 1.367 -0.561 0.856; H 3.450 -0.200 0.715; H 2.961 -1.874 0.380; H 2.630 -0.599 -0.802; H 1.330 -0.747 1.848"}}, {"species": "SiMe(NHMe)⁺", "spin": "doublet", "⟨S²⟩_in_ωB97M-V": 0.75, "starts_relaxed": {"by the learned potential": 20, "by DFT": 3}, "in_ωB97X-D3(BJ)": {"parts": [{"part": "Si", "count": 1, "Hirshfeld_charge_e": 0.67, "Hirshfeld_spin": 0.76}, {"part": "Me", "count": 1, "distances_Å": {"Si–C": 1.852}, "Hirshfeld_charge_e": 0.14, "Hirshfeld_spin": 0.17}, {"part": "NHMe", "count": 1, "distances_Å": {"Si–N": 1.646}, "Hirshfeld_charge_e": 0.19, "Hirshfeld_spin": 0.07}], "angles_degrees": {"C–Si–N": [120]}, "zero_point_energy_eV": 2.511, "atoms_Å": "Si 0.000 0.000 0.000; C 0.684 1.301 1.128; H 1.257 0.800 1.915; H 1.328 1.992 0.585; H -0.159 1.845 1.567; C -1.470 -1.308 1.998; N -1.008 -1.153 0.602; H -1.041 -0.523 2.620; H -1.154 -2.278 2.382; H -2.557 -1.233 2.032; H -1.377 -1.858 -0.027"}}], "notes_on_the_results": {"doubts": ["The methods disagree on the spin of Si(NHMe)⁻: the singlet is lower in ωB97M-V, by up to 0.05 eV. The relaxed Si(NHMe)⁻ is taken as the triplet in every method."]}, "run_times": ["search over shapes, conformers and spins, with the learned potential OrbMol-v2, 2 runs (7 to 11 atoms): 23 to 30 s each on 4 vCPUs (AMD EPYC).", "ωB97X-D3(BJ) relaxations of a neutral species, with its vibrations, and its single points in four functionals and with spin–orbit coupling, and its ions at that structure, its Hartree–Fock orbitals and its dipole in small fields, in PySCF, 5 runs (4 to 11 atoms): 35 to 446 s each on 4 vCPUs (AMD EPYC).", "CCSD(T) in a quadruple-zeta basis, in PySCF, 2 runs (11 atoms): 178 to 214 s each on 8 vCPUs (AMD EPYC).", "search over the ions' shapes, conformers and spins, with the learned potential OrbMol-v2, 5 runs (4 to 11 atoms): 19 to 38 s each on 4 vCPUs (AMD EPYC).", "ωB97X-D3(BJ) relaxations of a cation, with its vibrations, and its single points in four functionals and with spin–orbit coupling, in PySCF, 5 runs (4 to 11 atoms): 17 to 551 s each on 4 vCPUs (AMD EPYC).", "ωB97X-D3(BJ) relaxations of an anion, in PySCF (11 atoms): 600 s on 4 vCPUs (AMD EPYC).", "CCSD(T) in a quadruple-zeta basis, in PySCF, 12 runs (4 to 7 atoms): 9 to 182 s each on 4 vCPUs (AMD EPYC).", "ωB97X-D3(BJ) relaxations of an anion, with its vibrations, and its single points in four functionals and with spin–orbit coupling, in PySCF, 4 runs (4 to 7 atoms): 29 to 258 s each on 4 vCPUs (AMD EPYC)."]}